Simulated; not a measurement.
{"formula": "ScN", "space_group": "Fm-3m", "property": "refractive index and optical absorption", "method": {"name": "r²SCAN by independent particles, moved to HSE06's gap, without excitons, local fields, phonons or spin–orbit coupling", "program": "dft", "known_error": "In our tests on 54 crystals with direct gaps over 1.2 eV, it missed the refractive index measured below the gap by 3% on average, while Abbe numbers were about a quarter too high, and absorption near the edge was often only half the measured."}, "caution": "Some of these results are doubtful; see the notes after them.", "values": {"refractive_index_at_long_wavelengths": 2.95, "electronic_permittivity": 8.72, "refractive_index_at_589_nm": 3.78, "abbe_number": null, "onset_of_direct_absorption_at_1_per_μm_eV": 2.01, "onset_above_band_gap_eV": 1.09, "onset_of_direct_absorption_at_10_per_μm_eV": 2.1, "direct_absorption_at_589_nm_per_μm": 10, "efficiency_of_an_ideal_solar_cell_0.5_μm_thick_by_direct_absorption_percent": 7.9}, "measured": ["Measured on ScN (Fm-3m): electronic permittivity 8.3 (film, spectroscopic ellipsometry).", "Measured: refractive index 2.46."], "structure": {"cell": {"a": 4.498}, "sites": [["Sc", "4a", 0, 0, 0], ["N", "4b", 0.5, 0.5, 0.5]], "relaxed_in": "r²SCAN", "starting_structure": "a measured one from the Crystallography Open Database"}, "ground_state": {"method": "r²SCAN", "program": "dft", "energy_above_hull_meV_per_atom": 0, "magnetic_order": "none"}, "notes_on_the_results": {"notes": ["Every transition is moved up by 0.72 eV, which makes the least direct gap 2.01 eV, as in HSE06. The band gap in HSE06 is 0.92 eV, and without phonons nothing is absorbed between the two.", "The transition across r²SCAN's least direct gap, at X, is allowed: its Kane energy 2|p|²/m is 4.2 eV, as a mean over polarisations. That is summed over the 2 transitions within about 0.03 eV of the lowest.", "Up to 9 eV, the mean ε₂, smoothed, has peaks of 7.7 at 3.7 eV and 9.5 at 8.0 eV.", "Light of 589 nm lies above the direct gap, so the index there is the real part of a complex one, which we haven't tested and which can change fast with the wavelength. The index doesn't rise from 656 nm to 486, where it is 3.47 and 3.36, so it has no Abbe number.", "Sunlight (AM1.5G) offers 52.1 mA/cm² above the band gap of 0.92 eV, of which a film 500 nm thick on a mirror, with no reflection at its front, absorbs 14.4. With only the radiative loss of a perfect absorber with that gap, a film's efficiency would be 7.9%. That counts only direct absorption. With so indirect a gap a real film also absorbs with a phonon's help, as silicon does, and could be far more efficient.", "The onsets share the error of HSE06's gap. In our tests on 27 semiconductors to which it gave under 1 eV, HSE06 missed the measured gap by 0.2 eV on average.", "The remaining notes are on the crystal's structure and ground state.", "In r²SCAN, a gap as narrow as this crystal's is often half the real one, or less."]}, "run_times": {"this_property": ["HSE06 single point with band energies (2 atoms, 9×9×9 k-mesh, bands at 1 k-point): 10 s on 16 vCPUs (AMD EPYC).", "r²SCAN single point with independent-particle optics, 2 runs (2 atoms, 11×11×11 k-mesh): 4 s (1 k-point for the optics, 9 empty bands) and 7 s (12 empty bands) on 4 vCPUs (Intel Xeon).", "Together these used 3.4 vCPU-minutes."]}}